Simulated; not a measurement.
{"formula": "Mg2Pt9Ga", "space_group": "P4/mmm", "property": "Bader charges", "method": {"name": "r²SCAN, with Bader's analysis of the density", "program": "our DFT code", "known_error": "In our tests on over 100 crystals, our DFT code's and VASP's mean charges of an element differed by 0.01 e in the median, and by about 0.3 e at most, in perchlorates, where our DFT code's match a calculation with all the electrons."}, "notes": ["Sites are numbered by element in the order of the structure's list, and are given only where an element's atoms differ by 0.05 e or more.", "A Bader charge is not an oxidation state: in a salt it's usually smaller, and in an alloy it also counts how the atoms share the space.", "Our own script averages the atoms' charges, and gives any maximum of the density on a bond between two like atoms of a non-metal or metalloid to those atoms.", "Electrons between the atoms, as in an electride, count as an atom's unless the density has a maximum there.", "The values leave out spin–orbit coupling."], "structure": {"cell": {"a": 3.922, "c": 11.762}, "sites": [["Mg", "2g", 0, 0, 0.3327], ["Pt", "1c", 0.5, 0.5, 0], ["Pt", "2e", 0, 0.5, 0.5], ["Pt", "2h", 0.5, 0.5, 0.3326], ["Pt", "4i", 0, 0.5, 0.1647], ["Ga", "1a", 0, 0, 0]], "relaxed_in": "r²SCAN", "starting_structure": "a calculated one from the Alexandria database"}, "values": {"mean_charges_e": {"Mg": 1.66, "Pt": -0.48, "Ga": 0.99}, "charges_of_unlike_sites_e": {"Pt1": -0.34, "Pt2": -0.55, "Pt3": -0.55, "Pt4": -0.44}, "mean_basin_volumes_Å3": {"Mg": 4.9, "Pt": 17.9, "Ga": 10.2}}, "ground_state": {"method": "r²SCAN", "program": "our DFT code", "energy_above_hull_meV_per_atom": 7, "magnetic_order": "none"}, "run_times": {"this_property": ["Our DFT code, r²SCAN single point with Bader charges (12 atoms, 486 k-points): 33 s on 4 vCPUs (AMD EPYC)."]}}